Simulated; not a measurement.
{"formula": "WSe2", "space_group": "P6_3/mmc", "property": "the band gap in LAK, TASK, mTASK or HLE17, semilocal stand-ins for a hybrid", "method": {"name": "a meta-GGA made for gaps, starting from the crystal as relaxed in r²SCAN+rVV10", "program": "VASP 6.6.1", "settings": {"functional": "LAK"}, "run_in": "LAK", "in_general": "Each meta-GGA is self-consistent on the ground state's structure and magnetic order, without spin–orbit coupling. In our tests against measured gaps, mean errors for s–p semiconductors and wide-gap insulators were: TASK +0.1 and −0.5 eV, mTASK +0.4 and +0.5, LAK −0.2 and −2.4, HLE17 −0.3 and −1.7, and r²SCAN −0.6 and −2.5. All were low for oxides with empty d shells, and TASK averaged −0.7 in oxides and fluorides. VASP gives the levels, and our own scripts find the band edges. Any check in GPAW calls Libxc through a wrapper of our own for LAK and HLE17, and makes some of its PAW files afresh."}, "values": {"band_gap_in_LAK_in_eV": 1.21, "excess_of_the_least_direct_gap_over_the_band_gap_in_LAK_in_eV": 0.47}, "structure": {"cell": {"a": 3.3, "c": 13.149}, "sites": [["W", "2c", "1/3", "2/3", 0.25], ["Se", "4f", "1/3", "2/3", 0.6233]], "relaxed_in": "r²SCAN+rVV10", "starting_structure": "a measured one from the Crystallography Open Database"}, "notes_on_the_results": {"notes": ["Band gap in LAK, by VASP, on the structure that r²SCAN+rVV10 gave: 1.21 eV, indirect, from Γ to a point near k = (0.18, 0.18, 0). The least direct gap is 1.68 eV, at K. Here k is in the reciprocal axes of the conventional cell.", "Band gap in r²SCAN+rVV10 itself, by our DFT code in the ground state: 1.12 eV, indirect, from Γ to a point near k = (0.18, 0.18, 0)."]}, "run_times": {"this_calculation": ["VASP, LAK ground state and band-edge search (6 atoms, 98 k-points): 86 s on 16 vCPUs (Intel Xeon)."]}}